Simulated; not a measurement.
{"formula": "ScHfPdAu", "space_group": "F-43m", "property": "optical response and colour of a metal", "method": {"name": "r²SCAN", "program": "dft", "known_error": "In our tests on 21 metals, its reflectance near 633 nm missed the measured one by 4 percentage points in the median, but by 19 to 28 in copper, TiN and AuAl₂, and in an earlier test by 38 in VN."}, "notes": ["The spectrum is that of independent particles, without local fields or spin–orbit coupling. The free electrons' damping isn't calculated, but taken as 0.1 eV. The transitions between bands are smeared by 0.1 eV, and their lifetimes, which would smooth peaks and dips, are left out.", "A reflectance is a flat surface's at normal incidence, and the colour is that of its mirror reflection in daylight. They and ε are means over polarisations. The film is free-standing and has that mean ε, and the sunlight is AM1.5G. The sphere is far smaller than the wavelength, and a value for a range is a mean over photon energy. The dip is the lowest clear local minimum from 390 to 750 nm, and its place is only rough.", "r²SCAN puts the filled d bands of Au too high, so any transitions from them begin too low, in a true metal by some tenths of an eV.", "The lowest plasmon is taken as the first energy at which ε₁ rises through zero with an ε₂ under 2, or under 5 if that zero is sharp. The strongest peak of energy loss can lie far higher. Over 8 eV ε₁ often grazes zero, so the plasmon can be many eV wide, and another zero could have counted. Its energy hasn't been tested against measurement."], "values": {"unscreened_plasma_energy_of_free_electrons_eV": 5.64, "lowest_plasmon_eV": 12.4, "interband_onset_eV": null, "reflectance_percent": {"450 nm": 23, "550 nm": 43, "633 nm": 57, "650 nm": 58}, "permittivity_at_633_nm": {"ε1": -5.1, "ε2": 7.1}, "dip_in_reflectance": {"wavelength_nm": 420, "reflectance_percent": 22}, "interband_ε2": {"0.5 eV": 62, "0.75 eV": 31, "1 eV": 13, "1.25 eV": 8.5, "1.5 eV": 8.0, "2 eV": 6.5, "3 eV": 4.5, "5 eV": 11}, "plasmonic_quality_−ε1/ε2_at_633_nm": 0.72, "colour_CIELAB": {"L*": 72, "a*": 6, "b*": 27, "C*": 28}, "sunlight_absorbed_by_an_opaque_piece_percent": 39, "daylight_through_a_10_nm_film_percent": 56, "absorption_of_a_small_sphere_in_water_um2_per_um3": {"400 to 700 nm": 29, "700 to 1350 nm": 7.2}, "mean_interband_ε2_from_800_to_2500_nm": 21}, "structure": {"cell": {"a": 6.69}, "sites": [["Sc", "4a", 0, 0, 0], ["Hf", "4b", 0.5, 0.5, 0.5], ["Pd", "4c", 0.25, 0.25, 0.25], ["Au", "4d", 0.75, 0.75, 0.75]], "relaxed_in": "r²SCAN", "starting_structure": "a calculated one from the Alexandria database"}, "ground_state": {"method": "r²SCAN", "program": "dft", "energy_above_hull_meV_per_atom": 91, "magnetic_order": "none"}, "notes_on_the_results": {"notes": ["The mean ε₁ first rises through zero at 2.48 eV, but with an ε₂ of 4.8 that is too damped to count as a plasmon. With such a loss a zero counts only if its width is under a fifth of its energy, and this one's width is 1.06 eV. The lowest zero that is sharp, or has little loss, is the plasmon at 12.40 eV.", "Up to 8 eV, the mean ε₂ of the transitions between bands has a local peak of 13 at 5.6 eV. It is already over 1 at 0.3 eV, the lowest energy that is looked at, so no onset is given. A clear window, in which it stays under 1 just above the plasmon, is looked for only where the plasmon lies under 5 eV.", "Between 0.5 and 5 eV, a small sphere of it in water absorbs with its most prominent peak at 2.29 eV, where its cross-section for each volume is 41 μm² per μm³ and ε is −1.7 + 5.4i. The sphere's plasmon needs ε₁ near −3.5 and a small ε₂."]}, "run_times": {"this_property": ["r²SCAN single point with independent-particle optics (4 atoms, 9×9×9 k-mesh, 77 bands, k·p interpolation between the k-points): 37 s on 4 vCPUs (AMD EPYC)."]}}